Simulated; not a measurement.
{"formula": "C", "space_group": "P6_3/mmc", "property": "dilute substitutional solute", "of": {"solute": "Ge"}, "method": {"name": "r²SCAN+rVV10 supercell, relaxed in a fixed cell and corrected for its strain", "program": "dft", "known_error": "In pure non-magnetic metals, plain r²SCAN missed 22 measured heats of solution by 0.13 eV on average and up to 0.5, 32 changes of volume by 0.6 Å³ and up to 3.8, with transition metals' the worst, and 18 bindings with a vacancy by 0.07 eV and up to 0.2, and all three heats at saturation were 0.3 to 0.7 eV too high."}, "notes": ["One atom of Ge took the place of one of C in a supercell of 80 atoms that repeats every 9.3 Å, and the atoms were relaxed in the fixed cell. Each of two unlike sites was calculated.", "No site between the atoms was calculated. Each relaxation kept its starting symmetry, so a lower form with less would have been missed. Zero-point motion and the entropy of vibrations are left out.", "An element's sites are numbered in the order in which the structure lists them."], "caution": "Some of these results are doubtful; see the notes after them.", "structure": {"cell": {"a": 2.455, "c": 6.679}, "sites": [["C", "2b", 0, 0, 0.25], ["C", "2c", "1/3", "2/3", 0.25]], "relaxed_in": "r²SCAN+rVV10", "starting_structure": "a measured one from the Crystallography Open Database"}, "values": {"replaces": "C", "site": ["C", "2b", 0, 0, 0.25], "heat_of_solution_from_its_element_eV": 5.79, "heat_of_solution_at_saturation_eV": 5.79, "change_of_volume_Å3_per_solute_atom": 9.7, "strongest_binding_with_a_neighbouring_vacancy_eV": 7.84}, "ground_state": {"method": "r²SCAN+rVV10", "program": "dft", "energy_above_hull_meV_per_atom": 0, "magnetic_order": "none"}, "notes_on_the_results": {"notes": ["Its heat of solution on C1 is 5.79 eV, counted from Ge (space group Fd-3m). It would be 6.05 eV on C2. None of the compounds of Ge that were calculated would form first, so the heat at saturation is the same. The higher that is, the less dissolves.", "Relaxing moves the nearest atoms: 3 C by 0.24 Å outwards on average. By the cell's stress and the host's bulk modulus, each atom of Ge would swell the crystal by 9.7 Å³, or 111% of a mean atom's volume. For the fixed cell's strain, 0.08 eV has been taken off its energy there. For so large a misfit, larger cells changed the heats by up to 0.2 eV in our tests. No moment was put on the solute.", "Its binding energy with a vacancy of C2 at 1.42 Å is 7.84 eV, so they attract. There the Ge moves 0.69 Å towards the empty site, which is 49% of the way. That is counted from the solute and the vacancy in cells of their own, with every cell corrected for its strain.", "Only the neutral solute was calculated. The host's bands only touch or overlap slightly, so the real crystal may have a gap, and a charged solute may then cost less.", "The remaining notes are on the crystal's structure and ground state.", "The ground state's bands, in r²SCAN+rVV10, touch or overlap only slightly, and that functional can close a real gap."]}, "run_times": {"this_property": ["Choice of a supercell: 2 s on 16 vCPUs (Intel Xeon).", "r²SCAN+rVV10 single point, 8 runs: from 12 s (4 atoms, 4,800 k-points) to 3.6 min (80 atoms, 240 k-points) on 16 vCPUs (AMD EPYC), summing to 16 min.", "r²SCAN+rVV10 relaxation in a fixed cell, 8 runs (3×3×3 k-mesh): from 38 s (80 atoms, 6 steps) to 1.8 min (79 atoms, 19 steps) on 16 vCPUs (AMD EPYC), summing to 8.6 min.", "Together these used 6.6 vCPU-hours.", "Its runs, timed or not, include those on the perfect crystal, but not any shared ones behind its elements' energies and its competing phases."]}}